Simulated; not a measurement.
{"material": "HfO2 with Gd on 6.25% of the cation sites and Nb on 6.25% of the cation sites, stress-free", "series": ["Fluorite oxides with 2 Gd on cation sites and 2 Nb on cation sites, in a cell of 32 formula units, stress-free: the host changes", "HfO2 with 2 X on cation sites and 2 Nb on cation sites, in a cell of 32 formula units, stress-free: the element X changes", "HfO2 with n Gd on cation sites and n Nb on cation sites, in a cell of 32 formula units, stress-free: the number n changes"], "method": "Plane-wave PAW DFT in our DFT code, with static nuclei, in a neutral periodic cell of 32 formula units, Hf28Gd2Nb2O64. Structures were searched with the learned potential PET-MAD, which also proposed the steps, and relaxed on r²SCAN+rVV10's forces at the k-point (¼, ¼, ¼). Values in r²SCAN, PBEsol and LDA are each relaxed again in that functional, on its own lattice, and HSE06's are single points on the r²SCAN+rVV10 structures. Energies, gaps and charges are taken on four k-points that include Γ, after a search for lower electronic states, which also tries spin in the main method, and in the others if the gap is narrow. A gap is between the last filled and the first empty level there, a defect's included. The smooth cutoff is centred at 570 eV, or 510 eV in HSE06. The cell's edges are free and its angles held, but for the monoclinic phase's own. The polar phase's long axis is a, its polar and spacer layers alternate along b, and its polar axis is c. Space groups are those of the pure oxides. Each phase was tested for a plateau by relaxing its atoms further, towards 0.001 eV/Å, and then its cell if they moved, and any fall of over 0.5 meV per formula unit was kept. The cations are in one fixed quasi-random arrangement. The 4f shell of Gd is held in the core. Coordinations are Hoppe's effective ones, with their weighted bond lengths. The search for the tetragonal phase leans against forms in which Hf and Zr lose their eighth bond, and of two searches for a sevenfold phase, one that keeps it whole is preferred to one that half collapses. Two cells' levels are lined up by the mean electrostatic potential at their O atoms. There is no vibrational, surface or interface energy.", "known_errors": ["The checks against measurements give mean differences, for r²SCAN+rVV10 unless another method is named. Our marks were set beforehand. A value's is in brackets, and changes between compositions or stresses have to be within 50% of their size, with 80% going the right way.", "The polar phase's lattice constants, against measured ones of HfO2 with Ce, Y or Zr and of ZrO2: 0.6% off on 16 values (mark 1%). This met our marks.", "The HSE06 gap, against a film of Hf0.5Zr0.5O2: 6% too high on 1 value (mark 10%). This met our marks.", "The tetragonal phase's energy over the monoclinic's at 0 K, against the heats of that change in hot HfO2 and ZrO2: 28% too high on 2 values (mark 30%); the change is 98% off. This missed our marks.", "Whether the dopants with which one lab found a high remanent polarisation (Y, La, Sr, Ba, Nd, Sm and Er) favour polar over monoclinic HfO2, at 6.25%, more than those with a low one (Al, Ga, In, Mg, Co and Ni): 42 of 42 pairs go the right way. This met our marks. The order within either group wasn't tested.", "Which way HfO2's phases move with more Y, Sr, Ba, Mg or Ce, against experiment: 5 of 6 go the right way. This met our marks. The wrong one is Mg's.", "Other dopants weren't checked, nor the effects of vacancies or strain.", "VASP's r²SCAN+rVV10 differs by 6% on 23 energies (of 36 meV per formula unit on average).", "In undoped crystals, on 33 energies (of 47 meV per formula unit on average), the differences from the RPA are 6% for r²SCAN+rVV10, 33% for r²SCAN, 13% for PBEsol, 35% for LDA and 50% for HSE06.", "A doped cell's stress-free phases are searched twice, the second time harder. So a lower form may remain.", "Another quasi-random arrangement of the dopants changed 84 energies between phases by 24% on average, and 28 meV per formula unit at most."], "doubts": ["Some of these results are doubtful; see the notes after them."], "energy_over_the_polar_phase_meV_per_formula_unit": {"monoclinic (P2₁/c)": {"r²SCAN+rVV10": -33.0, "r²SCAN": -49.9, "PBEsol": -50.3, "LDA": -39.0, "HSE06": -57.7, "methods_agree_on_the_sign": "yes"}, "antipolar orthorhombic (Pbca)": {"r²SCAN+rVV10": -18.1, "r²SCAN": -13.9, "PBEsol": -15.0, "LDA": -17.3, "HSE06": -11.1, "methods_agree_on_the_sign": "yes"}, "tetragonal (P4₂/nmc)": {"r²SCAN+rVV10": 47.6, "r²SCAN": 46.5, "PBEsol": 44.5, "LDA": 40.1, "HSE06": 40.2, "methods_agree_on_the_sign": "yes"}, "non-polar orthorhombic (Pbcn)": {"r²SCAN+rVV10": 62.8, "r²SCAN": 19.0, "PBEsol": 59.8, "HSE06": -5.7, "methods_agree_on_the_sign": "no among these, but there is no value in LDA"}}, "lowest_of_these": {"r²SCAN+rVV10": "monoclinic", "r²SCAN": "monoclinic", "PBEsol": "monoclinic", "LDA": "monoclinic", "HSE06": "monoclinic"}, "r²SCAN+rVV10_over_the_polar_phase_in_two_other_quasi_random_arrangements_searched_once_meV_per_formula_unit": [{"monoclinic": -37.2, "antipolar": -18.9, "tetragonal": 40.1, "Pbcn": 52.9}, {"monoclinic": -32.8, "antipolar": -18.0, "Pbcn": 49.3}], "changes": {"from": "HfO2, stress-free", "the monoclinic (P2₁/c) phase's energy over the polar phase's, in meV per formula unit": {"r²SCAN+rVV10": 11.2, "r²SCAN": 11.8, "PBEsol": 10.5, "LDA": 10.6, "HSE06": 11.6, "methods_agree_on_the_sign": "yes"}, "the antipolar orthorhombic (Pbca) phase's energy over the polar phase's, in meV per formula unit": {"r²SCAN+rVV10": 1.7, "r²SCAN": 2.1, "PBEsol": 1.7, "LDA": 1.3, "HSE06": 2.3, "methods_agree_on_the_sign": "too close to tell"}, "the tetragonal (P4₂/nmc) phase's energy over the polar phase's, in meV per formula unit": {"r²SCAN+rVV10": -33.7, "r²SCAN": -36.2, "PBEsol": -30.8, "LDA": -28.2, "HSE06": -37.0, "methods_agree_on_the_sign": "yes"}, "the non-polar orthorhombic (Pbcn) phase's energy over the polar phase's, in meV per formula unit": {"r²SCAN+rVV10": -3.1, "r²SCAN": -1.4, "PBEsol": -2.8, "HSE06": -1.6, "methods_agree_on_the_sign": "too close to tell among these, but there is no value in LDA"}, "the polar phase's gap, in eV": {"r²SCAN+rVV10": -1.44, "r²SCAN": -1.44, "PBEsol": -1.26, "LDA": -1.22, "HSE06": -1.49, "methods_agree_on_the_sign": "yes"}, "the polar phase's last filled and first empty levels, in eV": {"HSE06": [0.04, -1.45]}}, "phases": {"polar orthorhombic (Pca2₁)": {"search": "PET-MAD relaxed 51 starts, of which 51 kept this phase, and r²SCAN+rVV10 refined 2.", "r²SCAN+rVV10": {"a_b_c_A": [5.245, 5.037, 5.061], "volume_per_cation_site_A3": 33.43, "by_element": {"Gd": {"coordination": 6.8, "bond_A": 2.285, "bader_charge_e": 2.21}, "Hf": {"coordination": 6.7, "bond_A": 2.132, "bader_charge_e": 2.73}, "Nb": {"coordination": 6.5, "bond_A": 2.044, "bader_charge_e": 2.88}, "O": {"coordination": 3.4, "bond_A": 2.129, "bader_charge_e": -1.35}}, "mean_anion_shifts_from_fluorite_A": {"tetragonal_along_a": 0.353, "polar_along_c": 0.286, "antipolar_along_c": 0.281}, "rms_shift_from_the_pure_phase_A": 0.08}, "r²SCAN": {"a_b_c_A": [5.262, 5.05, 5.077]}, "PBEsol": {"a_b_c_A": [5.241, 5.036, 5.058]}, "LDA": {"a_b_c_A": [5.193, 4.996, 5.014]}, "gap_eV": {"r²SCAN+rVV10": 3.54, "r²SCAN": 3.54, "PBEsol": 3.12, "LDA": 3.15, "HSE06": 4.65}}, "monoclinic (P2₁/c)": {"search": "PET-MAD relaxed 51 starts, of which 51 kept this phase, and r²SCAN+rVV10 refined 2.", "r²SCAN+rVV10": {"a_b_c_A": [5.267, 5.103, 5.204], "angles_deg": [90.0, 90.0, 99.1], "volume_per_cation_site_A3": 34.53, "by_element": {"Gd": {"coordination": 6.8, "bond_A": 2.274, "bader_charge_e": 2.19}, "Hf": {"coordination": 6.7, "bond_A": 2.127, "bader_charge_e": 2.72}, "Nb": {"coordination": 6.4, "bond_A": 2.043, "bader_charge_e": 2.88}, "O": {"coordination": 3.4, "bond_A": 2.127, "bader_charge_e": -1.35}}}, "r²SCAN": {"a_b_c_A": [5.31, 5.129, 5.199], "angles_deg": [90.0, 90.0, 99.3]}, "PBEsol": {"a_b_c_A": [5.282, 5.111, 5.194], "angles_deg": [90.0, 90.0, 99.5]}, "LDA": {"a_b_c_A": [5.222, 5.062, 5.159], "angles_deg": [90.0, 90.0, 99.5]}, "gap_eV": {"r²SCAN+rVV10": 3.47, "r²SCAN": 3.43, "PBEsol": 3.03, "LDA": 3.07, "HSE06": 4.56}, "last_filled_and_first_empty_levels'_shifts_from_the_polar_phase_eV": {"HSE06": [0.01, -0.08]}}, "antipolar orthorhombic (Pbca)": {"search": "PET-MAD relaxed 51 starts, of which 51 kept this phase, and r²SCAN+rVV10 refined 2.", "r²SCAN+rVV10": {"a_b_c_A": [5.231, 5.01, 5.065], "volume_per_cation_site_A3": 33.18, "by_element": {"Gd": {"coordination": 6.8, "bond_A": 2.288, "bader_charge_e": 2.21}, "Hf": {"coordination": 6.8, "bond_A": 2.134, "bader_charge_e": 2.73}, "Nb": {"coordination": 6.7, "bond_A": 2.053, "bader_charge_e": 2.89}, "O": {"coordination": 3.4, "bond_A": 2.131, "bader_charge_e": -1.35}}}, "r²SCAN": {"a_b_c_A": [5.24, 5.025, 5.08]}, "PBEsol": {"a_b_c_A": [5.227, 5.008, 5.062]}, "LDA": {"a_b_c_A": [5.186, 4.966, 5.017]}, "gap_eV": {"r²SCAN+rVV10": 3.58, "r²SCAN": 3.56, "PBEsol": 3.16, "LDA": 3.2, "HSE06": 4.69}, "last_filled_and_first_empty_levels'_shifts_from_the_polar_phase_eV": {"HSE06": [-0.11, -0.07]}}, "tetragonal (P4₂/nmc)": {"search": "PET-MAD relaxed 51 starts, of which 51 kept this phase, and r²SCAN+rVV10 refined 2.", "r²SCAN+rVV10": {"a_b_c_A": [5.188, 5.088, 5.073], "volume_per_cation_site_A3": 33.47, "by_element": {"Gd": {"coordination": 7.7, "bond_A": 2.334, "bader_charge_e": 2.22}, "Hf": {"coordination": 6.6, "bond_A": 2.135, "bader_charge_e": 2.74}, "Nb": {"coordination": 4.5, "bond_A": 1.924, "bader_charge_e": 2.84}, "O": {"coordination": 3.2, "bond_A": 2.127, "bader_charge_e": -1.36}}, "rms_shift_from_the_pure_phase_A": 0.22, "share_of_Hf_and_Zr_with_eight_bonds_of_those_that_vacancies_allow": 0.68}, "r²SCAN": {"a_b_c_A": [5.214, 5.099, 5.085]}, "PBEsol": {"a_b_c_A": [5.178, 5.086, 5.072]}, "LDA": {"a_b_c_A": [5.103, 5.04, 5.016]}, "gap_eV": {"r²SCAN+rVV10": 3.79, "r²SCAN": 3.8, "PBEsol": 3.4, "LDA": 3.19, "HSE06": 4.91}, "last_filled_and_first_empty_levels'_shifts_from_the_polar_phase_eV": {"HSE06": [-0.08, 0.18]}}, "non-polar orthorhombic (Pbcn)": {"search": "PET-MAD relaxed 51 starts, of which 51 kept this phase, and r²SCAN+rVV10 refined 2.", "r²SCAN+rVV10": {"a_b_c_A": [5.704, 4.936, 5.204], "volume_per_cation_site_A3": 36.63, "by_element": {"Gd": {"coordination": 5.8, "bond_A": 2.257, "bader_charge_e": 2.23}, "Hf": {"coordination": 5.8, "bond_A": 2.08, "bader_charge_e": 2.74}, "Nb": {"coordination": 5.5, "bond_A": 1.982, "bader_charge_e": 2.9}, "O": {"coordination": 2.8, "bond_A": 2.077, "bader_charge_e": -1.36}}}, "r²SCAN": {"a_b_c_A": [5.746, 4.933, 5.228]}, "PBEsol": {"a_b_c_A": [5.716, 4.933, 5.203]}, "gap_eV": {"r²SCAN+rVV10": 4.05, "r²SCAN": 4.02, "PBEsol": 3.63, "HSE06": 5.15}, "last_filled_and_first_empty_levels'_shifts_from_the_polar_phase_eV": {"HSE06": [-0.35, 0.15]}}}, "r²SCAN+rVV10_structure_of_the_polar_phase": {"cell_A": [[10.49, 0.0, 0.0], [0.0, 10.074, 0.0], [0.0, 0.0, 10.123]], "fractional_positions": {"Gd": "0.0115 0.0061 0.0008; 0.5119 0.5034 0.4998", "Hf": "0.0170 0.0086 0.5006; 0.9844 0.2429 0.2522; 0.9853 0.2420 0.7496; 0.0151 0.5091 0.0000; 0.0164 0.5087 0.4997; 0.9828 0.7414 0.2535; 0.9818 0.7399 0.7485; 0.2342 0.0091 0.2490; 0.2339 0.0100 0.7498; 0.2642 0.2399 0.9968; 0.2667 0.2380 0.4974; 0.2335 0.5087 0.7524; 0.2691 0.7421 0.9985; 0.2644 0.7443 0.5022; 0.5173 0.0094 0.0005; 0.5152 0.0084 0.4970; 0.4862 0.2398 0.2498; 0.4835 0.2394 0.7514; 0.5163 0.5077 0.9999; 0.4854 0.7423 0.2499; 0.7350 0.0106 0.2503; 0.7361 0.0098 0.7517; 0.7665 0.2449 0.0026; 0.7685 0.2406 0.5015; 0.7343 0.5109 0.2498; 0.7336 0.5078 0.7502; 0.7667 0.7407 0.9986; 0.7652 0.7415 0.4995", "Nb": "0.2333 0.5093 0.2477; 0.4850 0.7426 0.7486", "O": "0.1374 0.1540 0.1315; 0.1187 0.1443 0.3762; 0.1327 0.1441 0.6239; 0.1263 0.1538 0.8697; 0.0688 0.4179 0.1878; 0.1886 0.4133 0.4228; 0.0690 0.4103 0.6794; 0.1852 0.4136 0.9330; 0.1405 0.6415 0.1284; 0.1155 0.6440 0.3752; 0.1348 0.6431 0.6250; 0.1161 0.6441 0.8761; 0.0728 0.9059 0.1958; 0.1867 0.9121 0.4358; 0.0682 0.9083 0.6810; 0.1943 0.9062 0.9245; 0.3830 0.1123 0.1238; 0.3685 0.0947 0.3739; 0.3829 0.1050 0.6241; 0.3691 0.1028 0.8752; 0.3128 0.3528 0.1836; 0.4304 0.3214 0.4245; 0.3202 0.3454 0.6738; 0.4317 0.3392 0.9320; 0.3826 0.6025 0.1275; 0.3536 0.6102 0.3683; 0.3826 0.6182 0.6359; 0.3693 0.6066 0.8760; 0.3227 0.8444 0.1731; 0.4360 0.8350 0.4326; 0.3224 0.8415 0.6839; 0.4415 0.8355 0.9238; 0.6329 0.1449 0.1243; 0.6173 0.1431 0.3735; 0.6333 0.1393 0.6250; 0.6145 0.1451 0.8762; 0.5653 0.4100 0.1816; 0.6934 0.4042 0.4232; 0.5720 0.4053 0.6954; 0.6853 0.4149 0.9362; 0.6316 0.6444 0.1223; 0.6240 0.6529 0.3703; 0.6330 0.6534 0.6330; 0.6126 0.6479 0.8727; 0.5675 0.9112 0.1814; 0.6843 0.9129 0.4342; 0.5618 0.9032 0.6859; 0.6859 0.9132 0.9327; 0.8758 0.1146 0.1334; 0.8688 0.1053 0.3776; 0.8857 0.1040 0.6265; 0.8593 0.1155 0.8705; 0.8223 0.3478 0.1784; 0.9400 0.3367 0.4341; 0.8190 0.3408 0.6793; 0.9381 0.3387 0.9330; 0.8853 0.6094 0.1243; 0.8684 0.6036 0.3752; 0.8821 0.6048 0.6233; 0.8657 0.5973 0.8749; 0.8195 0.8439 0.1766; 0.9331 0.8386 0.4322; 0.8157 0.8417 0.6794; 0.9288 0.8257 0.9223"}}, "notes_on_the_results": {"doubts": ["The cell that is listed as tetragonal is so only on average. It has distorted with the cell's own period, and only 68% of the Hf and Zr that could have eight bonds keep them. An undistorted tetragonal phase would lie higher.", "In LDA, the Pbcn phase relaxed to a structure nearer to the polar phase. It ended 0.08 Å rms from the pure polar phase, with 0 atoms over 0.7 Å from its sites, and 3% of the way to another variant of it."]}, "run_times": ["one phase's search with PET-MAD, and its r²SCAN+rVV10 relaxations in our DFT code, 20 runs (96 atoms): 141 to 1,222 s each on 8 vCPUs (AMD EPYC, Intel Xeon).", "tighter r²SCAN+rVV10 relaxations of the phases in our DFT code, 14 runs (96 atoms): 56 to 412 s each on 8 vCPUs (AMD EPYC, Intel Xeon).", "r²SCAN+rVV10 single points in our DFT code, with a search for lower electronic states and Bader charges (96 atoms): 2,992 s on 16 vCPUs (Intel Xeon).", "the phases, bands and saddle relaxed again in r²SCAN, in our DFT code, with steps from PET-MAD (96 atoms): 2,661 s on 8 vCPUs (AMD EPYC).", "tighter r²SCAN relaxations of the phases in our DFT code (96 atoms): 300 s on 8 vCPUs (AMD EPYC).", "r²SCAN single points in our DFT code, with a search for lower electronic states (96 atoms): 552 s on 16 vCPUs (Intel Xeon).", "the phases, bands and saddle relaxed again in PBEsol, in our DFT code, with steps from PET-MAD (96 atoms): 1,664 s on 8 vCPUs (AMD EPYC).", "tighter PBEsol relaxations of the phases in our DFT code (96 atoms): 265 s on 8 vCPUs (AMD EPYC).", "PBEsol single points in our DFT code, with a search for lower electronic states (96 atoms): 407 s on 16 vCPUs (Intel Xeon).", "the phases, bands and saddle relaxed again in LDA, in our DFT code, with steps from PET-MAD (96 atoms): 2,472 s on 8 vCPUs (Intel Xeon).", "tighter LDA relaxations of the phases in our DFT code (96 atoms): 171 s on 8 vCPUs (AMD EPYC).", "LDA single points in our DFT code, with a search for lower electronic states (96 atoms): 255 s on 16 vCPUs (AMD EPYC).", "HSE06 single points in our DFT code, with a search for lower electronic states (96 atoms): 3,106 s on 16 vCPUs (AMD EPYC).", "r²SCAN+rVV10 single points in our DFT code, with a search for lower electronic states, 3 runs (96 atoms): 129 to 175 s each on 16 vCPUs (AMD EPYC, Intel Xeon, Intel Xeon 6975P-C).", "HSE06 single points in our DFT code, with a search for lower electronic states (96 atoms): 115 s on one H100."]}